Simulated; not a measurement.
{"material": "Sc₅Sn₃ on InAlP₂(001)", "family": "metallic compounds on III–V and II–VI semiconductors", "design": {"semiconductor": "InAlP2", "face": "(001)", "contact": "Sc5Sn3"}, "name": "Sc₅Sn₃ on InAlP₂(001)", "semiconductor": "InAlP2", "semiconductor_face": "(001)", "contact": "Sc5Sn3", "contact_structure": "relaxed from COD 8104090", "contact_space_group": "P6_3/mcm", "spin": "none, so any magnetic order is left out", "terminating_element": null, "segregated_element": null, "method": "Periodic cells of alternating semiconductor and contact, each with two interfaces and its own orientation of the contact, which takes the strain. The learned potential PET-MAD chose each cell's endings and arrangement. Our DFT code then relaxed all but the semiconductor's middle in r²SCAN (PAW, 480 eV). A barrier joins r²SCAN's Fermi level to the bulk's HSE06 band edges through the electrostatic potential in that middle, with spin–orbit coupling in the valence edge. It and the interface energy are means of the cell's two interfaces. The interface energy is against the bulk semiconductor and the strained contact, whose strain energy is the learned potential's, at the chemical potentials given, which are in the middle of any range that is left free, and against the pure element for any added atoms. That with no reservoir has each cell at the potentials that favour it least, of those that the two crystals allow with the difference between the two mixed elements held as given. A relaxation has settled once its forces are under 0.12 eV/Å and the next step promises under 0.03 eV, or once they are under 0.35 eV/Å and two steps have gained under 0.03 eV.", "check_against_measurements": {"summary": "This method failed its comparison with measurements on such contacts. Against 47 published barriers of cleanly laid contacts on III–V crystals, nearly all pure metals and two on an antimony-covered face, it was 0.30 eV off (root mean square), and 0.19 eV too low on average. The difference between two contacts on one crystal was 0.22 eV off, which is worse than the 0.17 eV of predicting none, though the difference between two semiconductors under one metal did beat that. These compounds, the ordered alloys and interface energies are unchecked. So these values are this method's, and aren't known to be a real contact's.", "properties": {}}, "notes": ["every interface is clean and at 0 K; the search lets the outer 3 to 4 Å of each crystal mix, which for a reactive metal can take up most or all of the contact, as that may be only 11 Å thick", "the search is short and can miss the lowest arrangement, and the barriers have no image lowering or band bending", "the k-mesh is shifted to leave out the zone's centre, so states at a band's very edge aren't sampled; a negative barrier means that the Fermi level lies in the band, and its size is rough", "VASP supplied the band edges' small steps from the k-mesh to the true extrema, and the spin–orbit shift", "the two mixed elements' chemical potentials differ as the energies of formation of InP and AlP do, or as nearly as the contact allows", "InAlP₂ is an ordered crystal, which stands for the alloy with equal parts"], "caution": "Some of these results are doubtful; see the notes after them.", "electron_barrier_eV": 1.21, "hole_barrier_eV": 1.02, "hse06_band_gap_eV": 2.23, "interface_energy_J_per_m2": -0.82, "interface_energy_with_no_reservoir_J_per_m2": 0.17, "values_are": "means over the cells", "cells_without_a_result": 0, "barrier_standard_error_eV": 0.23, "barrier_standard_error_is": "from these cells' scatter", "chemical_potentials_against_the_elements_eV": {"In": -0.36, "Al": -1.1, "P": -0.36, "Sc": -0.66, "Sn": -1.1}, "cells": [{"contact_face": "(10-10)", "contact_strains_percent": [1.0, -6.9], "area_angstrom2": 96.6, "formula": "Al22In24P55Sc40Sn16", "electron_barrier_eV": 1.44, "hole_barrier_eV": 0.79, "interface_energy_J_per_m2": -0.91, "depth_of_the_deepest_atom_whose_bonding_differs_from_the_bulks_angstrom": 4.2, "k_mesh": [6, 2, 1], "largest_force_eV_per_angstrom": 0.047, "relaxation_settled": true, "thickest_mixed_layer_angstrom": 4.8, "contact_atoms": 56, "contact_atoms_over_3.6_angstrom_from_the_semiconductors": 27, "structure_from_the_learned_potential": {"lattice_angstrom": [[4.012, 4.012, 0.0], [-12.035, 12.035, 0.0], [4.569, -2.518, 37.249]], "species": ["Sn", "Sn", "Sn", "Sn", "Sc", "Sc", "Sc", "Sc", "P", "P", "Sc", "Sc", "Sc", "Sc", "Sc", "Sc", "P", "Sc", "P", "P", "P", "In", "P", "Sc", "In", "In", "In", "In", "In", "P", "P", "P", "P", "P", "P", "Al", "Al", "Al", "Al", "Al", "Al", "P", "P", "P", "P", "P", "P", "In", "In", "In", "In", "In", "In", "P", "P", "P", "P", "P", "P", "Al", "Al", "Al", "Al", "Al", "Al", "P", "P", "P", "P", "P", "P", "In", "In", "In", "In", "In", "In", "P", "P", "P", "P", "P", "P", "Al", "Al", "Al", "Al", "Al", "Al", "P", "P", "P", "P", "P", "P", "In", "In", "In", "In", "In", "In", "P", "P", "Al", "P", "P", "Al", "Sc", "Al", "Al", "P", "P", "P", "Sc", "P", "Sc", "P", "P", "P", "Sc", "Sc", "P", "Sc", "Sc", "Sc", "Sc", "Sn", "Sn", "Sc", "Sn", "Sc", "Sn", "Sc", "Sc", "Sc", "Sc", "Sc", "Sc", "Sc", "Sc", "Sc", "Sn", "Sn", "Sn", "Sn", "Sn", "Sn", "Sn", "Sn", "Sc", "Sc", "Sc", "Sc", "Sc", "Sc", "Sc", "Sc"], "cartesian_positions_angstrom": [[-7.645, 15.259, -14.875], [-8.469, 11.873, -14.847], [-1.593, 9.229, -14.841], [-2.365, 5.905, -14.822], [1.487, 2.128, -14.815], [-5.507, 12.925, -14.787], [-4.536, 8.145, -14.792], [0.544, 6.984, -14.778], [-7.024, 8.496, -14.776], [-0.985, 2.604, -14.76], [2.597, 4.914, -12.864], [-3.214, 10.812, -12.809], [-0.853, 4.309, -12.772], [-6.892, 10.186, -12.744], [-8.03, 13.535, -12.484], [-2.005, 7.639, -12.374], [-5.265, 12.443, -12.257], [-3.992, 5.62, -12.231], [1.257, 2.603, -12.229], [-4.628, 8.256, -12.211], [0.733, 6.886, -12.14], [-10.639, 12.005, -11.997], [-8.283, 11.648, -10.939], [-5.744, 13.757, -10.005], [-2.035, 9.458, -9.909], [-6.124, 9.798, -9.888], [-2.004, 6.154, -9.859], [1.933, 5.748, -9.819], [2.04, 2.854, -9.705], [-7.876, 14.137, -8.432], [-4.022, 10.001, -8.368], [-0.004, 2.139, -8.33], [-4.065, 5.994, -8.321], [-0.044, 6.06, -8.248], [-8.054, 9.922, -8.129], [-8.028, 12.078, -7.066], [0.076, 0.056, -7.048], [-4.038, 8.004, -7.029], [-4.022, 4.049, -6.97], [-0.011, 4.066, -6.947], [-4.004, 11.953, -6.923], [-6.046, 12.024, -5.691], [-10.0, 12.058, -5.704], [-2.036, 8.023, -5.7], [-5.999, 8.001, -5.672], [2.054, 4.025, -5.72], [-2.018, 4.016, -5.671], [-6.018, 10.03, -4.14], [-6.018, 14.041, -4.14], [-2.006, 6.018, -4.14], [-2.006, 10.03, -4.14], [-10.03, 14.041, -4.14], [2.006, 6.018, -4.14], [-4.012, 10.03, -2.588], [-8.024, 10.03, -2.588], [0.0, 6.018, -2.588], [-4.012, 6.018, -2.588], [-8.024, 14.041, -2.588], [0.0, 2.006, -2.588], [-4.012, 12.035, -1.294], [-8.024, 12.035, -1.294], [0.0, 8.024, -1.294], [-4.012, 8.024, -1.294], [0.0, 0.0, -1.294], [0.0, 4.012, -1.294], [-6.018, 12.035, 0.0], [-10.03, 12.035, 0.0], [-2.006, 8.024, 0.0], [-6.018, 8.024, 0.0], [2.006, 4.012, 0.0], [-2.006, 4.012, 0.0], [-6.018, 10.03, 1.552], [-6.018, 14.041, 1.552], [-2.006, 6.018, 1.552], [-2.006, 10.03, 1.552], [-10.03, 14.041, 1.552], [2.006, 6.018, 1.552], [-4.012, 10.03, 3.104], [-8.024, 10.03, 3.104], [0.0, 6.018, 3.104], [-4.012, 6.018, 3.104], [-8.024, 14.041, 3.104], [0.0, 2.006, 3.104], [-4.012, 12.035, 4.398], [-8.024, 12.035, 4.398], [0.0, 8.024, 4.398], [-4.012, 8.024, 4.398], [0.0, 0.0, 4.398], [0.0, 4.012, 4.398], [-5.995, 11.932, 5.701], [-10.06, 12.128, 5.726], [-2.026, 7.992, 5.737], [-5.98, 7.984, 5.683], [2.012, 4.101, 5.713], [-2.019, 4.022, 5.622], [-6.033, 14.019, 7.096], [-2.545, 5.963, 7.246], [-5.496, 6.005, 7.258], [-5.682, 9.907, 7.306], [1.799, 6.143, 7.268], [1.767, 2.163, 7.321], [-7.939, 9.813, 8.57], [-8.075, 14.049, 8.597], [-0.312, 5.301, 8.711], [-3.554, 10.084, 8.931], [-0.208, 2.865, 9.038], [-8.103, 11.904, 9.51], [-2.713, 4.112, 9.975], [-4.155, 12.115, 10.202], [-2.289, 8.73, 10.512], [-0.852, 6.654, 10.622], [-4.371, 6.045, 10.785], [-10.025, 12.29, 10.877], [-7.805, 14.433, 11.111], [-6.367, 12.181, 11.164], [0.303, 2.071, 11.546], [2.388, 3.721, 12.3], [-1.635, 3.642, 12.362], [-7.374, 8.816, 12.458], [-2.551, 6.237, 12.538], [-8.402, 11.258, 12.5], [-3.408, 8.861, 12.606], [0.633, 5.534, 12.538], [-5.63, 6.989, 12.818], [-5.188, 10.686, 13.118], [-9.112, 14.721, 14.72], [-10.15, 11.671, 14.882], [-6.872, 12.351, 14.935], [-1.847, 3.58, 14.932], [-0.72, 6.451, 14.989], [-7.863, 9.308, 15.006], [-4.134, 5.704, 15.053], [-3.038, 8.627, 15.087], [0.34, 1.263, 16.711], [-5.763, 7.316, 16.793], [0.846, 4.804, 16.768], [-5.223, 10.767, 16.743], [-6.487, 14.053, 17.37], [-0.43, 8.061, 17.467], [-8.492, 12.042, 17.444], [-2.426, 6.047, 17.475], [-1.557, 3.178, 17.791], [-7.66, 9.196, 17.868], [2.72, 2.877, 17.715], [-3.31, 8.887, 17.907], [-0.244, 5.875, 19.502], [-6.288, 11.899, 19.487], [-10.654, 12.218, 19.485], [-4.653, 6.194, 19.514], [2.585, 5.039, 19.914], [-3.468, 11.046, 19.956], [0.588, 3.033, 19.907], [-5.48, 9.048, 19.931], [-8.212, 13.809, 20.568], [-2.23, 7.751, 20.615], [-2.678, 4.291, 20.554], [-8.726, 10.345, 20.605]]}, "structure_relaxed_in_r2scan": {"lattice_angstrom": [[4.012, 4.012, 0.0], [-12.035, 12.035, 0.0], [4.565, -2.533, 37.177]], "species": ["Sn", "Sn", "Sn", "Sn", "Sc", "Sc", "Sc", "Sc", "P", "P", "Sc", "Sc", "Sc", "Sc", "Sc", "Sc", "P", "Sc", "P", "P", "P", "In", "P", "Sc", "In", "In", "In", "In", "In", "P", "P", "P", "P", "P", "P", "Al", "Al", "Al", "Al", "Al", "Al", "P", "P", "P", "P", "P", "P", "In", "In", "In", "In", "In", "In", "P", "P", "P", "P", "P", "P", "Al", "Al", "Al", "Al", "Al", "Al", "P", "P", "P", "P", "P", "P", "In", "In", "In", "In", "In", "In", "P", "P", "P", "P", "P", "P", "Al", "Al", "Al", "Al", "Al", "Al", "P", "P", "P", "P", "P", "P", "In", "In", "In", "In", "In", "In", "P", "P", "Al", "P", "P", "Al", "Sc", "Al", "Al", "P", "P", "P", "Sc", "P", "Sc", "P", "P", "P", "Sc", "Sc", "P", "Sc", "Sc", "Sc", "Sc", "Sn", "Sn", "Sc", "Sn", "Sc", "Sn", "Sc", "Sc", "Sc", "Sc", "Sc", "Sc", "Sc", "Sc", "Sc", "Sn", "Sn", "Sn", "Sn", "Sn", "Sn", "Sn", "Sn", "Sc", "Sc", "Sc", "Sc", "Sc", "Sc", "Sc", "Sc"], "cartesian_positions_angstrom": [[-7.606, 15.256, -14.832], [-8.462, 11.875, -14.846], [-1.55, 9.227, -14.782], [-2.392, 5.923, -14.775], [1.507, 2.141, -14.835], [-5.491, 12.925, -14.775], [-4.525, 8.165, -14.746], [0.552, 6.976, -14.746], [-7.009, 8.524, -14.724], [-0.974, 2.581, -14.735], [2.608, 4.882, -12.874], [-3.227, 10.813, -12.809], [-0.821, 4.32, -12.819], [-6.937, 10.206, -12.724], [-8.041, 13.498, -12.509], [-2.041, 7.658, -12.373], [-5.312, 12.482, -12.234], [-3.985, 5.604, -12.069], [1.304, 2.562, -12.239], [-4.66, 8.198, -12.171], [0.746, 6.874, -12.118], [-10.772, 12.031, -11.786], [-8.366, 11.645, -10.924], [-5.768, 13.727, -9.957], [-2.095, 9.368, -9.912], [-6.094, 9.822, -9.889], [-1.978, 6.292, -9.832], [1.926, 5.726, -9.8], [2.089, 2.826, -9.702], [-7.866, 14.136, -8.385], [-4.032, 9.992, -8.358], [0.015, 2.132, -8.347], [-4.086, 5.972, -8.375], [-0.035, 6.035, -8.234], [-8.033, 9.931, -8.14], [-8.025, 12.072, -7.04], [0.073, 0.061, -7.031], [-4.046, 7.974, -7.048], [-4.024, 4.046, -6.989], [-0.018, 4.043, -6.944], [-3.998, 11.953, -6.925], [-6.037, 12.025, -5.694], [-10.0, 12.06, -5.7], [-2.039, 8.018, -5.713], [-5.996, 8.001, -5.677], [2.048, 4.026, -5.719], [-2.027, 4.016, -5.676], [-6.018, 10.03, -4.14], [-6.018, 14.041, -4.14], [-2.006, 6.018, -4.14], [-2.006, 10.03, -4.14], [-10.03, 14.041, -4.14], [2.006, 6.018, -4.14], [-4.012, 10.03, -2.588], [-8.024, 10.03, -2.588], [0.0, 6.018, -2.588], [-4.012, 6.018, -2.588], [-8.024, 14.041, -2.588], [0.0, 2.006, -2.588], [-4.012, 12.035, -1.294], [-8.024, 12.035, -1.294], [0.0, 8.024, -1.294], [-4.012, 8.024, -1.294], [0.0, 0.0, -1.294], [0.0, 4.012, -1.294], [-6.018, 12.035, 0.0], [-10.03, 12.035, 0.0], [-2.006, 8.024, 0.0], [-6.018, 8.024, 0.0], [2.006, 4.012, 0.0], [-2.006, 4.012, 0.0], [-6.018, 10.03, 1.552], [-6.018, 14.041, 1.552], [-2.006, 6.018, 1.552], [-2.006, 10.03, 1.552], [-10.03, 14.041, 1.552], [2.006, 6.018, 1.552], [-4.012, 10.03, 3.104], [-8.024, 10.03, 3.104], [0.0, 6.018, 3.104], [-4.012, 6.018, 3.104], [-8.024, 14.041, 3.104], [0.0, 2.006, 3.104], [-4.012, 12.035, 4.398], [-8.024, 12.035, 4.398], [0.0, 8.024, 4.398], [-4.012, 8.024, 4.398], [0.0, 0.0, 4.398], [0.0, 4.012, 4.398], [-5.994, 11.924, 5.702], [-10.064, 12.137, 5.731], [-2.035, 7.976, 5.732], [-5.984, 8.009, 5.676], [2.011, 4.113, 5.717], [-2.023, 4.037, 5.635], [-6.017, 14.014, 7.079], [-2.647, 5.965, 7.248], [-5.535, 6.008, 7.205], [-5.66, 9.908, 7.318], [1.8, 6.158, 7.287], [1.773, 2.172, 7.311], [-7.933, 9.826, 8.556], [-8.066, 14.044, 8.578], [-0.373, 5.364, 8.652], [-3.53, 10.086, 8.957], [-0.213, 2.93, 9.011], [-8.106, 11.905, 9.508], [-2.695, 4.16, 10.012], [-4.137, 12.143, 10.181], [-2.27, 8.721, 10.532], [-0.804, 6.647, 10.644], [-4.367, 6.059, 10.842], [-10.003, 12.3, 10.903], [-7.773, 14.441, 11.074], [-6.345, 12.163, 11.139], [0.333, 2.114, 11.481], [2.449, 3.732, 12.308], [-1.626, 3.627, 12.388], [-7.364, 8.821, 12.422], [-2.533, 6.231, 12.556], [-8.368, 11.274, 12.508], [-3.369, 8.842, 12.623], [0.645, 5.507, 12.574], [-5.614, 7.034, 12.949], [-5.173, 10.66, 13.125], [-9.035, 14.645, 14.715], [-10.102, 11.691, 14.889], [-6.886, 12.348, 14.895], [-1.858, 3.63, 14.946], [-0.701, 6.457, 14.998], [-7.833, 9.251, 14.976], [-4.087, 5.692, 15.054], [-3.0, 8.638, 15.097], [0.379, 1.228, 16.759], [-5.742, 7.317, 16.764], [0.83, 4.811, 16.821], [-5.186, 10.746, 16.699], [-6.469, 14.033, 17.27], [-0.409, 8.062, 17.444], [-8.489, 12.049, 17.471], [-2.394, 6.035, 17.457], [-1.554, 3.171, 17.816], [-7.659, 9.205, 17.874], [2.742, 2.872, 17.741], [-3.261, 8.872, 17.933], [-0.214, 5.862, 19.477], [-6.262, 11.901, 19.401], [-10.666, 12.196, 19.448], [-4.637, 6.212, 19.449], [2.594, 5.024, 19.908], [-3.454, 11.048, 19.939], [0.596, 3.018, 19.899], [-5.467, 9.048, 19.881], [-8.218, 13.779, 20.546], [-2.197, 7.736, 20.582], [-2.656, 4.306, 20.544], [-8.716, 10.337, 20.565]]}}, {"contact_face": "(10-10)", "contact_strains_percent": [-1.3, -4.8], "area_angstrom2": 96.6, "formula": "Al24In24P56Sc40Sn16", "electron_barrier_eV": 0.99, "hole_barrier_eV": 1.24, "interface_energy_J_per_m2": -0.72, "rough_electron_barriers_at_the_semiconductors_upper_and_lower_faces_from_the_field_in_its_middle_eV": [1.04, 0.94], "depth_of_the_deepest_atom_whose_bonding_differs_from_the_bulks_angstrom": 4.0, "k_mesh": [4, 2, 1], "largest_force_eV_per_angstrom": 0.066, "relaxation_settled": true, "thickest_mixed_layer_angstrom": 2.6, "contact_atoms": 56, "contact_atoms_over_3.6_angstrom_from_the_semiconductors": 24, "structure_from_the_learned_potential": {"lattice_angstrom": [[8.024, 0.0, 0.0], [0.0, 12.035, 0.0], [-0.18, 5.766, 37.172]], "species": ["Sc", "Sc", "Sn", "Sn", "Sn", "Sn", "Sc", "Sc", "P", "Sc", "Sc", "Sc", "Sc", "Sc", "Sc", "Sc", "P", "P", "Sc", "P", "P", "P", "P", "In", "In", "In", "In", "In", "In", "P", "P", "P", "P", "P", "P", "Al", "Al", "Al", "Al", "Al", "Al", "P", "P", "P", "P", "P", "P", "In", "In", "In", "In", "In", "In", "P", "P", "P", "P", "P", "P", "Al", "Al", "Al", "Al", "Al", "Al", "P", "P", "P", "P", "P", "P", "In", "In", "In", "In", "In", "In", "P", "P", "P", "P", "P", "P", "Al", "Al", "Al", "Al", "Al", "Al", "P", "P", "P", "P", "P", "P", "In", "In", "In", "In", "In", "In", "P", "P", "P", "P", "P", "Al", "Al", "Al", "Al", "Al", "Al", "P", "P", "P", "Sc", "P", "Sc", "P", "Sc", "Sc", "P", "P", "Sc", "Sc", "Sc", "Sc", "P", "Sc", "Sc", "Sn", "Sn", "Sn", "Sn", "Sc", "Sc", "Sc", "Sc", "Sc", "Sc", "Sc", "Sc", "Sc", "Sc", "Sn", "Sn", "Sn", "Sn", "Sn", "Sn", "Sn", "Sn", "Sc", "Sc", "Sc", "Sc", "Sc", "Sc", "Sc", "Sc"], "cartesian_positions_angstrom": [[6.223, 2.553, -14.875], [1.826, 5.472, -14.865], [3.214, 2.562, -14.808], [4.837, 5.463, -14.805], [4.888, 11.534, -14.793], [3.157, 8.537, -14.787], [1.956, 11.614, -14.726], [6.088, 8.446, -14.715], [0.009, 10.034, -14.651], [7.313, 11.911, -13.023], [0.735, 8.164, -13.018], [1.041, 2.638, -12.873], [7.017, 5.386, -12.869], [4.126, 1.092, -12.418], [3.922, 6.94, -12.42], [4.027, 10.034, -12.324], [6.485, 2.712, -12.299], [1.58, 5.31, -12.285], [4.033, 4.013, -12.248], [6.273, 8.041, -11.971], [1.778, 12.014, -11.975], [2.331, 8.424, -11.071], [5.716, 11.645, -11.073], [2.225, 2.298, -10.076], [5.805, 5.723, -10.073], [6.078, 1.836, -9.789], [1.943, 6.219, -9.779], [6.034, 9.58, -9.695], [1.996, 10.49, -9.697], [0.169, 2.012, -8.443], [7.855, 6.026, -8.437], [3.988, 6.028, -8.271], [4.037, 2.005, -8.266], [0.004, 10.036, -8.232], [4.014, 10.035, -8.163], [8.027, 4.018, -7.08], [8.063, 0.056, -7.006], [4.015, 4.018, -6.973], [-0.032, 7.983, -7.003], [4.09, 0.018, -6.938], [3.942, 8.016, -6.94], [6.088, 0.027, -5.682], [6.046, 4.01, -5.724], [5.987, 8.024, -5.71], [2.043, -0.0, -5.711], [1.985, 4.014, -5.724], [1.944, 7.996, -5.682], [6.018, 10.03, -4.14], [6.018, 2.006, -4.14], [6.018, 6.018, -4.14], [2.006, 10.03, -4.14], [2.006, 2.006, -4.14], [2.006, 6.018, -4.14], [0.0, 10.03, -2.588], [0.0, 2.006, -2.588], [0.0, 6.018, -2.588], [4.012, 10.03, -2.588], [4.012, 2.006, -2.588], [4.012, 6.018, -2.588], [0.0, 0.0, -1.294], [0.0, 4.012, -1.294], [0.0, 8.024, -1.294], [4.012, 12.035, -1.294], [4.012, 4.012, -1.294], [4.012, 8.024, -1.294], [6.018, 0.0, 0.0], [6.018, 4.012, 0.0], [6.018, 8.024, 0.0], [2.006, 0.0, 0.0], [2.006, 4.012, 0.0], [2.006, 8.024, 0.0], [6.018, 10.03, 1.552], [6.018, 2.006, 1.552], [6.018, 6.018, 1.552], [2.006, 10.03, 1.552], [2.006, 2.006, 1.552], [2.006, 6.018, 1.552], [0.0, 10.03, 3.104], [0.0, 2.006, 3.104], [0.0, 6.018, 3.104], [4.012, 10.03, 3.104], [4.012, 2.006, 3.104], [4.012, 6.018, 3.104], [0.0, 0.0, 4.398], [0.0, 4.012, 4.398], [0.0, 8.024, 4.398], [4.012, 12.035, 4.398], [4.012, 4.012, 4.398], [4.012, 8.024, 4.398], [5.992, 0.053, 5.665], [6.042, 3.917, 5.766], [6.016, 7.971, 5.675], [2.03, 0.11, 5.66], [2.001, 3.962, 5.774], [2.001, 8.067, 5.66], [5.87, 10.034, 7.102], [1.948, 10.125, 7.131], [2.04, 6.072, 7.187], [6.053, 5.967, 7.239], [6.349, 1.919, 7.448], [1.868, 1.977, 7.456], [7.887, 10.425, 8.555], [3.906, 9.968, 8.742], [4.037, 6.035, 8.762], [0.056, 6.204, 8.822], [4.204, 1.946, 9.072], [0.333, 0.703, 9.362], [7.818, 8.379, 9.615], [3.303, 4.041, 9.819], [3.88, 8.007, 10.105], [3.864, 11.837, 10.202], [0.814, 4.448, 10.315], [7.32, 2.556, 10.551], [1.626, 11.434, 11.049], [6.036, 8.413, 11.088], [4.926, 2.444, 11.84], [2.236, 7.67, 11.977], [7.773, 6.641, 12.081], [5.479, 11.896, 12.119], [7.924, 9.8, 12.254], [8.012, 0.885, 12.397], [5.402, 5.116, 12.407], [2.367, 2.419, 12.585], [2.725, 5.065, 12.669], [7.75, 3.782, 12.771], [4.681, 7.814, 13.104], [3.041, 11.823, 13.157], [3.846, 9.783, 14.677], [1.954, 8.161, 14.73], [5.748, 11.385, 14.802], [7.061, 8.236, 14.792], [0.649, 11.279, 14.85], [0.69, 5.377, 14.92], [6.938, 2.19, 14.962], [5.639, 5.192, 14.988], [1.98, 2.359, 15.075], [2.85, 5.303, 16.745], [2.858, 11.242, 16.674], [4.856, 8.313, 16.647], [4.821, 2.232, 16.81], [7.855, 6.789, 17.376], [7.844, 0.743, 17.381], [7.862, 9.774, 17.318], [7.846, 3.771, 17.361], [2.283, 8.265, 17.813], [2.257, 2.266, 17.924], [5.411, 5.265, 17.876], [5.416, 11.285, 17.841], [6.304, 8.293, 19.403], [6.274, 2.245, 19.453], [1.415, 5.289, 19.436], [1.386, 11.271, 19.409], [3.841, 9.778, 19.846], [3.843, 3.768, 19.934], [3.855, 6.784, 19.909], [3.839, 0.741, 19.928], [0.83, 8.276, 20.584], [0.798, 2.285, 20.586], [6.884, 5.236, 20.571], [6.861, 11.283, 20.59]]}, "structure_relaxed_in_r2scan": {"lattice_angstrom": [[8.024, 0.0, 0.0], [0.0, 12.035, 0.0], [-0.302, 5.749, 37.095]], "species": ["Sc", "Sc", "Sn", "Sn", "Sn", "Sn", "Sc", "Sc", "P", "Sc", "Sc", "Sc", "Sc", "Sc", "Sc", "Sc", "P", "P", "Sc", "P", "P", "P", "P", "In", "In", "In", "In", "In", "In", "P", "P", "P", "P", "P", "P", "Al", "Al", "Al", "Al", "Al", "Al", "P", "P", "P", "P", "P", "P", "In", "In", "In", "In", "In", "In", "P", "P", "P", "P", "P", "P", "Al", "Al", "Al", "Al", "Al", "Al", "P", "P", "P", "P", "P", "P", "In", "In", "In", "In", "In", "In", "P", "P", "P", "P", "P", "P", "Al", "Al", "Al", "Al", "Al", "Al", "P", "P", "P", "P", "P", "P", "In", "In", "In", "In", "In", "In", "P", "P", "P", "P", "P", "Al", "Al", "Al", "Al", "Al", "Al", "P", "P", "P", "Sc", "P", "Sc", "P", "Sc", "Sc", "P", "P", "Sc", "Sc", "Sc", "Sc", "P", "Sc", "Sc", "Sn", "Sn", "Sn", "Sn", "Sc", "Sc", "Sc", "Sc", "Sc", "Sc", "Sc", "Sc", "Sc", "Sc", "Sn", "Sn", "Sn", "Sn", "Sn", "Sn", "Sn", "Sn", "Sc", "Sc", "Sc", "Sc", "Sc", "Sc", "Sc", "Sc"], "cartesian_positions_angstrom": [[6.342, 2.606, -14.918], [1.927, 5.496, -14.845], [3.324, 2.638, -14.79], [4.936, 5.462, -14.792], [5.011, 11.557, -14.779], [3.25, 8.576, -14.763], [2.071, 11.648, -14.707], [6.181, 8.498, -14.718], [0.109, 10.086, -14.616], [7.356, 11.968, -12.949], [0.863, 8.193, -13.0], [1.158, 2.682, -12.883], [7.113, 5.404, -12.884], [4.249, 1.131, -12.433], [4.048, 6.954, -12.421], [4.149, 10.078, -12.298], [6.675, 2.66, -12.45], [1.686, 5.374, -12.28], [4.196, 4.002, -12.089], [6.374, 8.091, -12.027], [1.876, 12.066, -11.978], [2.487, 8.423, -11.052], [5.725, 11.786, -10.99], [2.136, 2.356, -10.022], [5.842, 5.426, -9.993], [5.824, 2.275, -9.816], [1.962, 6.215, -9.792], [6.072, 9.631, -9.763], [2.017, 10.513, -9.747], [0.003, 2.027, -8.474], [7.873, 6.016, -8.423], [3.985, 5.959, -8.272], [3.887, 1.951, -8.166], [0.022, 10.036, -8.264], [4.032, 10.02, -8.21], [7.998, 3.992, -7.08], [7.984, 0.079, -7.05], [3.944, 3.971, -6.935], [-0.012, 7.977, -7.017], [4.021, -0.022, -6.908], [3.956, 7.985, -6.98], [6.04, 0.014, -5.673], [6.009, 4.01, -5.716], [6.0, 8.024, -5.716], [1.961, -0.013, -5.7], [1.931, 4.018, -5.684], [1.966, 8.0, -5.686], [6.018, 10.03, -4.14], [6.018, 2.006, -4.14], [6.018, 6.018, -4.14], [2.006, 10.03, -4.14], [2.006, 2.006, -4.14], [2.006, 6.018, -4.14], [0.0, 10.03, -2.588], [0.0, 2.006, -2.588], [0.0, 6.018, -2.588], [4.012, 10.03, -2.588], [4.012, 2.006, -2.588], [4.012, 6.018, -2.588], [0.0, 0.0, -1.294], [0.0, 4.012, -1.294], [0.0, 8.024, -1.294], [4.012, 12.035, -1.294], [4.012, 4.012, -1.294], [4.012, 8.024, -1.294], [6.018, 0.0, 0.0], [6.018, 4.012, 0.0], [6.018, 8.024, 0.0], [2.006, 0.0, 0.0], [2.006, 4.012, 0.0], [2.006, 8.024, 0.0], [6.018, 10.03, 1.552], [6.018, 2.006, 1.552], [6.018, 6.018, 1.552], [2.006, 10.03, 1.552], [2.006, 2.006, 1.552], [2.006, 6.018, 1.552], [0.0, 10.03, 3.104], [0.0, 2.006, 3.104], [0.0, 6.018, 3.104], [4.012, 10.03, 3.104], [4.012, 2.006, 3.104], [4.012, 6.018, 3.104], [0.0, 0.0, 4.398], [0.0, 4.012, 4.398], [0.0, 8.024, 4.398], [4.012, 12.035, 4.398], [4.012, 4.012, 4.398], [4.012, 8.024, 4.398], [6.0, 0.043, 5.686], [6.043, 3.972, 5.769], [6.013, 7.967, 5.683], [2.02, 0.074, 5.636], [1.992, 3.952, 5.771], [2.005, 8.043, 5.674], [5.856, 10.013, 7.133], [1.941, 10.109, 7.139], [2.079, 6.041, 7.216], [6.056, 5.998, 7.309], [6.092, 1.971, 7.405], [1.837, 1.937, 7.412], [7.877, 10.42, 8.559], [3.892, 9.982, 8.761], [4.039, 6.0, 8.827], [0.092, 6.194, 8.828], [4.011, 1.913, 8.935], [0.315, 0.697, 9.357], [7.921, 8.374, 9.654], [3.468, 3.985, 10.029], [3.874, 8.006, 10.109], [3.914, 11.886, 10.187], [0.88, 4.4, 10.273], [7.212, 2.583, 10.48], [1.639, 11.493, 10.998], [6.051, 8.414, 11.03], [4.962, 2.518, 12.384], [2.235, 7.741, 11.991], [7.774, 6.666, 12.023], [5.5, 11.911, 12.075], [7.889, 9.85, 12.172], [8.033, 0.929, 12.366], [5.482, 5.184, 12.382], [2.3, 2.449, 12.511], [2.778, 5.111, 12.71], [7.824, 3.798, 12.746], [4.699, 7.839, 13.063], [3.05, 11.851, 13.124], [3.856, 9.821, 14.637], [1.96, 8.2, 14.669], [5.755, 11.43, 14.738], [7.076, 8.244, 14.745], [0.663, 11.284, 14.79], [0.691, 5.422, 14.874], [6.916, 2.225, 14.88], [5.625, 5.212, 14.922], [2.044, 2.402, 14.985], [2.847, 5.303, 16.676], [2.855, 11.271, 16.611], [4.857, 8.351, 16.562], [4.807, 2.276, 16.713], [7.857, 6.804, 17.306], [7.837, 0.774, 17.279], [7.861, 9.803, 17.253], [7.842, 3.796, 17.285], [2.294, 8.278, 17.74], [2.25, 2.281, 17.864], [5.405, 5.294, 17.831], [5.408, 11.327, 17.778], [6.295, 8.306, 19.307], [6.268, 2.265, 19.378], [1.404, 5.302, 19.379], [1.37, 11.315, 19.341], [3.831, 9.803, 19.762], [3.834, 3.785, 19.878], [3.845, 6.799, 19.883], [3.822, 0.772, 19.893], [0.844, 8.298, 20.482], [0.778, 2.318, 20.541], [6.884, 5.263, 20.524], [6.839, 11.312, 20.522]]}}], "notes_on_the_results": {"notes": ["in cells 1 and 2 the two interfaces together are rich in the semiconductor's anions, as the search could choose among a face's endings and add atoms; a real contact with fewer to draw on could have another barrier", "in all of its cells the two crystals have mixed, so the interface isn't abrupt: the barrier there is that of the mixed layer found, and not of the contact's own crystal and face, and the interface energy includes the heat of that reaction, as far as this thin cell and short search let it go", "the search could add or remove atoms at the chemical potentials given, as if from a reservoir, and the interface energy includes what that gained; had the two crystals been their only source, with pure elements left over or the alloy's proportions shifted, the same cells would give 0.17 J/m², or less if those elements reacted in turn", "along (001) this ordered alloy is a stack of pure planes, and the search tried only three of each face's four endings, so which parent compound's layer meets the contact, and a surplus of up to a plane, may come from that limit or from only a slight preference"]}, "run_times": ["structure search with the learned potential PET-MAD, 2 runs (157 to 160 atoms): 577 to 975 s each on 16 vCPUs (AMD EPYC, Intel Xeon).", "r²SCAN relaxation in our DFT code, 2 runs (157 to 160 atoms): 647 to 1,126 s each on 16 vCPUs (AMD EPYC, Intel Xeon).", "r²SCAN single point in our DFT code (157 atoms): 1,537 s on 16 vCPUs (AMD EPYC).", "r²SCAN single point in our DFT code (160 atoms): 293 s on 16 vCPUs (AMD EPYC)."]}